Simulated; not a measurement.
{"formula": "La6N2Se3S", "space_group": "C2/m", "property": "Bader charges", "method": {"name": "r²SCAN, with Bader's analysis of the density", "program": "our DFT code", "known_error": "In our tests on over 100 crystals, our DFT code's and VASP's mean charges of an element differed by 0.01 e in the median, and by about 0.3 e at most, in perchlorates, where our DFT code's match a calculation with all the electrons."}, "notes": ["A Bader charge is not an oxidation state: in a salt it's usually smaller, and in an alloy it also counts how the atoms share the space.", "Our own script averages the atoms' charges, and gives any maximum of the density on a bond between two like atoms of a non-metal or metalloid to those atoms.", "Electrons between the atoms, as in an electride, count as an atom's unless the density has a maximum there."], "values": {"mean_charges_e": {"La": 1.59, "N": -1.89, "Se": -1.39, "S": -1.59}, "mean_basin_volumes_Å3": {"La": 22.4, "N": 18.3, "Se": 31.8, "S": 26.6}}, "structure": {"cell": {"a": 6.998, "b": 12.109, "c": 7.297, "beta": 108.7}, "sites": [["La", "4i", 0.2143, 0, 0.2074], ["La", "8j", 0.2472, 0.3225, 0.2109], ["N", "4g", 0, 0.1678, 0], ["Se", "2c", 0, 0, 0.5], ["Se", "4h", 0, 0.34, 0.5], ["S", "2b", 0, 0.5, 0]], "relaxed_in": "r²SCAN", "starting_structure": "a calculated one from the Alexandria database"}, "ground_state": {"method": "r²SCAN", "program": "our DFT code", "energy_above_hull_meV_per_atom": 34, "magnetic_order": "none"}, "run_times": {"this_property": ["Our DFT code, r²SCAN single point with Bader charges (12 atoms, 288 k-points): 22 s on 16 vCPUs (AMD EPYC)."]}}